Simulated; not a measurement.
{"formula": "Pd5Ag2", "space_group": "R-3m", "property": "Bader charges", "method": {"name": "r²SCAN, with Bader's analysis of the density", "program": "our DFT code", "known_error": "In our tests on over 100 crystals, our DFT code's and VASP's mean charges of an element differed by 0.01 e in the median, and by about 0.3 e at most, in perchlorates, where our DFT code's match a calculation with all the electrons."}, "notes": ["A Bader charge is not an oxidation state: in a salt it's usually smaller, and in an alloy it also counts how the atoms share the space.", "Our own script averages the atoms' charges, and gives any maximum of the density on a bond between two like atoms of a non-metal or metalloid to those atoms.", "Electrons between the atoms, as in an electride, count as an atom's unless the density has a maximum there."], "caution": "The crystal's structure or ground state is in some doubt; see the notes after the results.", "structure": {"cell": {"a": 4.453, "c": 19.157}, "sites": [["Pd", "3a", 0, 0, 0], ["Pd", "6c", 0, 0, 0.287], ["Pd", "6c", 0, 0, 0.4273], ["Ag", "6c", 0, 0, 0.1425]], "relaxed_in": "r²SCAN", "starting_structure": "a calculated one from the Alexandria database"}, "values": {"mean_charges_e": {"Pd": -0.06, "Ag": 0.14}, "mean_basin_volumes_Å3": {"Pd": 15.8, "Ag": 15.3}}, "ground_state": {"method": "r²SCAN", "program": "our DFT code", "energy_above_hull_meV_per_atom": 73, "magnetic_order": "antiferromagnetic", "kind_of_order_is_decided_in_this_method": false}, "notes_on_the_results": {"notes": ["The remaining notes are on the crystal's structure and ground state.", "Another structure of this formula, one from Alexandria in space group C2/c, lies 39 meV per atom below the crystal.", "The magnetic order is undecided, since the lowest states are too close to rank with confidence. DFT often gives a metal weak moments that the real one lacks, so this one's may not be real."]}, "run_times": {"this_property": ["Our DFT code, r²SCAN single point with Bader charges (14 atoms, 432 k-points, spin-polarised): 38 s on 16 vCPUs (Intel Xeon)."]}}